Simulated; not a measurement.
{"fragment": "C2H2", "formula": "C2H2", "covered_by": "Si*, 17 in the cell, or 16.5 a nm²", "face": "Ir(111)", "about": "Part of a network of reactions for the thermal atomic layer deposition of Ir on itself. The slab was cut from the crystal at rev-vdW-DF2's lattice (a = 3.859 Å), and is 11.1 Å thick, with its lowest 67% of atoms held. In rev-vdW-DF2's tests of this slab with Cl, CO and an adatom, a finer k-mesh than the energies' moved an energy of adsorption by up to 0.02 eV (1.0%), a wider cell (where the site was the same) by 0.05 eV (2.3%), and more held layers by 0.06 eV (2.9%), where the percentages are of those energies' mean size.", "method": "Plane-wave PAW DFT in our DFT code. rev-vdW-DF2 made the structures and vibrations, from starts that learned potentials proposed, and r²SCAN+rVV10, optB88-vdW and RPBE are single points on those structures. optB88-vdW is close kin to rev-vdW-DF2, so their agreement shows little. RPBE has no dispersion, so it binds large fragments too weakly, to the slab and to each other. A star marks what is adsorbed. Energies are electronic, with no zero-point energy unless they say so. PET-MAD ran with D3 dispersion. The slab is Ir96, with its lowest 64 atoms held, in a cell of 1.03 nm² by 27.5 Å, with a dipole correction. Its k-mesh is 2×2 shifted for structures and 3×3 shifted for energies, which are extrapolated from a Gaussian smearing of 0.2 eV. Each energy had a search for lower electronic states. rev-vdW-DF2's also tested for a magnet, and the other methods have spin only where it found one. In a bond or a structure the slab's atoms are marked (s) and the layer's (l), and z is from the slab's highest atom under the layer alone. Atoms count as bonded within 1.22 times the sum of their covalent radii plus 0.1 Å, and hollows of different stacking aren't told apart. Wavenumbers are with the slab held still, so by the reduced mass the stretch of a bond to one of its atoms is too low, by up to about half where that atom is much the lighter. The layer is held still too, so the stretch of a heavy atom's bond to one of its light atoms can be several times too low. The layer serves as the surface. Its atoms stay near their places in the lowest arrangement found in which all touch the slab, and none of the slab's moves by over about 1.8 Å. Each energy is taken against that layer alone. Whatever the equation names is added to the whole layer. Whether such a layer would form, or last at a process's temperature, isn't tested here.", "the_layer_alone_in_rev-vdW-DF2": {"copies_by_their_bonds": {"Si to 3 Ir": 10, "Si to 2 Ir": 3, "Si to 1 Ir": 2, "no bond to the slab": 1, "Si to 4 Ir": 1}, "contacts_of_bonding_length_between_copies": {"Si–Si": 34}}, "known_errors": ["Against 9 binding energies of H, O and small molecules on Ru, Rh and Ir, derived from measurements, the mean absolute error was 0.33 eV (29% of the mean size) in rev-vdW-DF2, 0.49 (43%) in r²SCAN+rVV10, 0.33 (29%) in optB88-vdW and 0.29 (25%) in RPBE. In rev-vdW-DF2, all of them were too strong. RPBE's error is mostly that of NH₃ and two alkanes, which it binds too weakly or not at all. In rev-vdW-DF2, 7 differences between them of over 0.2 eV (0.61 on average) were 25% off, and 100% had the right sign. So rev-vdW-DF2 missed our pass mark (0.2 eV and 25%, with differences under 50% off and 85% right in sign). Trends between faces are barely tested. No measured case had a halogen, a precursor or a large ligand, or was on Mo or a compound.", "That check is of clean faces. Among spectators only two values were checked, water's binding among O on Ru and CO's barrier to burning among O on Rh (with 0.44 of a layer, against the measured 0.5), and the mean absolute error was 0.18 eV (20% of the mean size) in rev-vdW-DF2, 0.33 (37%) in r²SCAN+rVV10, 0.18 (21%) in optB88-vdW and 0.27 (30%) in RPBE. These are too few for a pass.", "A lower arrangement may exist. A fragment that is no step's reactant has seldom had such a start.", "Of 161 random states and tops on covered faces, a search twice as long from another seed found one lower by over 0.1 eV for 29 (18%), by 1.12 eV at most, and only a higher one for 25. It found one for 1 of the 2 that had none.", "In 14 random cases with no spin in the narrower cells, VASP's r²SCAN+rVV10 gave the saddles' heights over their two ends within 0.008 eV of this program's on average (1.0% of their mean size), and 0.04 eV at worst."], "search": "The learned potential PET-MAD relaxed 40 starts, and then 16 changes to the lowest. Another learned potential relaxed the lowest again, with more starts. DFT relaxed 3 of the proposed structures.", "reaction": "C2H2(g) → C2H2*", "its_energy_eV": {"covered": {"rev-vdW-DF2": -3.37, "r²SCAN+rVV10": -3.76, "optB88-vdW": -3.29, "RPBE": -2.65, "range": "1.11 eV, 34% of their mean size (0.47 eV without RPBE)", "signs": "agree"}, "clean": {"rev-vdW-DF2": -3.06, "r²SCAN+rVV10": -3.38, "optB88-vdW": -2.89, "RPBE": -2.31}}, "rise_from_the_clean_face_eV": {"rev-vdW-DF2": -0.31, "r²SCAN+rVV10": -0.38, "optB88-vdW": -0.39, "RPBE": -0.34, "range": "0.08 eV, 23% of their mean size (0.08 eV without RPBE)", "signs": "agree"}, "in_rev-vdW-DF2": {"bonded": "C to 2 Si (×2)", "bonded_on_the_clean_face": "C to 2 Ir (×2)", "bonds_to_the_slab_Å": {"C1–Si(l)": [1.94, 1.94], "C3–Si(l)": [1.91, 1.95]}, "own_bonds_Å": {"C1–H2": 1.1, "C1–C3": 1.52, "C3–H4": 1.1}, "bader_charge_e": -2.28, "bader_charges_e": {"C1": -1.17, "H2": 0.05, "C3": -1.21, "H4": 0.04}, "work_function_eV": {"the_layer_alone": 4.68, "with_it": 4.53}, "wavenumbers_cm-1": "369 435 502 564 623 843 877 948 1027 1173 2985 3011", "structure_Å": "C1 0.00 0.00 2.96; H2 -0.40 0.28 3.95; C3 1.36 -0.67 2.96; H4 1.78 -0.88 3.96; Si(l) -0.04 1.40 1.62; Si(l) -1.22 -0.96 1.80; Si(l) 2.49 0.47 1.86; Si(l) 1.35 -2.17 1.78"}, "doubts": ["Some of these results are doubtful; see the notes after them."], "notes_on_the_results": {"doubts": ["C2H2* moves distant atoms of the slab or the layer by up to 0.43 Å, so its energy may include a change of the face itself.", "The layer itself may not last. In rev-vdW-DF2 a structure of it in which a copy rose out of contact with the slab lay 0.70 eV lower, and was set aside."]}, "run_times": ["a search for a fragment's layers with the learned potential PET-MAD (114 atoms): 1,962 s on 16 vCPUs (AMD EPYC).", "anneals by molecular dynamics, and relaxations with a learned potential, and not DFT (113 atoms): 117 s on one shared H100.", "relaxations with a learned potential, and not DFT, 2 runs (113 to 117 atoms): 1 to 13 s each on one shared H100.", "rev-vdW-DF2 relaxation of a slab in our DFT code, 8 runs (113 to 117 atoms): 109 to 266 s each on 16 vCPUs (AMD EPYC, Intel Xeon).", "rev-vdW-DF2 single point on a slab in our DFT code, with a search for lower electronic states, 3 runs (113 to 117 atoms): 45 to 991 s each on 16 vCPUs (AMD EPYC).", "a search for a fragment's poses with the learned potential PET-MAD (117 atoms): 307 s on 16 vCPUs (AMD EPYC).", "r²SCAN+rVV10 single point on a slab in our DFT code, with a search for lower electronic states, 2 runs (113 to 117 atoms): 323 to 750 s each on 16 vCPUs (AMD EPYC, Intel Xeon).", "optB88-vdW single point on a slab in our DFT code, with a search for lower electronic states, 2 runs (113 to 117 atoms): 93 to 120 s each on 16 vCPUs (AMD EPYC).", "RPBE single point on a slab in our DFT code, with a search for lower electronic states, 2 runs (113 to 117 atoms): 112 to 194 s each on 16 vCPUs (AMD EPYC, Intel Xeon).", "rev-vdW-DF2 force constants of an adsorbate by finite differences in our DFT code (117 atoms): 535 s on 16 vCPUs (AMD EPYC)."]}